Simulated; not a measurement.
{"formula": "LiEuPSe4", "space_group": "Ama2", "property": "relaxed structure and ground state", "method": {"name": "vdW-DF3-opt2", "program": "VASP 6.6.1", "in_general": "The crystal is relaxed with density functional theory in VASP, a plane-wave PAW code, using vdW-DF3-opt2, a nonlocal van der Waals functional, with spin. DFT starts from a learned potential's guess (PET-MAD or PET-OMat) where that lies near the starting structure, and from the starting structure too where the guess goes far. A few collinear magnetic orders are tried wherever a moment survives, and the relaxation keeps the starting symmetry unless such an order lowers it. All this is at 0 K, for perfectly ordered crystals, without zero-point energy, spin–orbit coupling or a Hubbard U. VASP gives the energies, forces and stresses, and our own optimiser moves the atoms and the cell, with the stress corrected for the finite cutoff.", "caveats": ["The ground state's runs didn't search the filling of the open d or f shell, so a state of lower energy, perhaps with a gap, may have been missed."]}, "caution": "Some of these results are doubtful; see the notes after them.", "structure": {"cell": {"a": 9.712, "b": 9.797, "c": 7.269}, "sites": [["Li", "4a", 0, 0, 0], ["Eu", "4a", 0, 0, 0.472], ["P", "4b", 0.25, 0.2096, 0.9815], ["Se", "4b", 0.25, 0.019, 0.1624], ["Se", "4b", 0.25, 0.3935, 0.1654], ["Se", "8c", 0.0546, 0.2095, 0.8123]], "relaxed_in": "vdW-DF3-opt2", "starting_structure": "a calculated one from the Materials Project", "before_relaxation": {"space_group": "Ama2", "cell": {"a": 9.713, "b": 10.012, "c": 7.593}, "sites": [["Li", "4a", 0, 0, 0], ["Eu", "4a", 0, 0, 0.4746], ["P", "4b", 0.25, 0.2159, 0.9989], ["Se", "4b", 0.25, 0.0291, 0.1695], ["Se", "4b", 0.25, 0.3995, 0.1691], ["Se", "8c", 0.0569, 0.213, 0.8348]]}}, "values": {"volume_Å3_per_atom": 24.7, "density_g_per_cm3": 4.86, "formation_energy_eV_per_atom": -0.901, "band_gap_eV": 0.06, "least_direct_gap_eV": 0.07, "magnetic_order": "antiferromagnetic", "net_spin_moment_μB_per_formula_unit": 0.0, "largest_atomic_spin_moment_μB": 6.73}, "notes_on_the_results": {"notes": ["Relaxed LiEuPSe₄: space group Ama2, 14 atoms in the primitive cell, 24.70 Å³ per atom, 4.86 g/cm³", "Neighbours: Li has 4 Se (2 at 2.52 and 2 at 2.71 Å) and 1 Eu at 3.43 Å [LiSe₄, with angles of 90, 114, 119 and 128°]. Eu has 8 Se at 2.99 to 3.32 Å and 1 Li at 3.43 Å. P has 4 Se (1 at 2.24, 2 at 2.26 and 1 at 2.28 Å). Se1 has 1 P at 2.28 Å, 2 Li at 2.71 Å and 2 Eu at 3.32 Å. Se2 has 1 P at 2.24 Å and 2 Eu at 2.99 Å. Se3 has 1 P at 2.26 Å, 1 Li at 2.52 Å and 2 Eu at 3.12 and 3.26 Å.", "Formation energy: −0.901 eV per atom, from bcc Li (space group Im-3m), bcc Eu (space group Im-3m, antiferromagnetic in vdW-DF3-opt2), black P (space group Cmce; measured enthalpies usually start from red P or else from white P, which lies higher) and trigonal Se (space group P3_121).", "Magnetism: undecided, since the lowest states are too close to rank with confidence. One has a net moment of 6.9 μB per formula unit, and the results here are for another, which is antiferromagnetic, with no net moment. Spins are opposed in all of the Eu–Eu pairs at 4.86 Å and in none at 6.10 Å. The spins form alternating (100) layers, 4.9 Å apart. The pairs that Se bridges at over 140° are Eu–Se–Eu at 6.10 Å (146°), all parallel. The moments within atomic spheres, whose radii are about 0.4 of each atom's shortest bond and so grow with it, are Eu ±6.73 μB.", "This is the lowest state found from nine collinear starts. On the structure relaxed from parallel spins, rougher runs with fewer k-points give the states these energies in meV per Eu, by the share of Eu–Eu pairs that are opposed: none at 4.86 Å and all at 6.10 Å, −6.0; this order (all at 4.86 Å and none at 6.10 Å), −5.9; half at 4.86 Å and all at 6.10 Å, −4.4; half at 4.86 Å and half at 6.10 Å, −4.0; parallel, 0. With the full k-points, and relaxed only where that promised a gain, this state lies 3.9 meV per Eu below parallel spins. Relaxing this order promised next to no gain, so its structure is the one to which the parallel start relaxed. The order that is lowest in the list has no final run to set against this one, so the pattern of the opposed spins is in doubt. The list leaves out further states, from −3.2 up.", "Band gap (vdW-DF3-opt2): 0.06 eV, indirect, from a point near k = (0.43, 0.17, 0.25) to the zone-boundary point k = (0, 1, 0). The least direct gap is 0.07 eV, at the zone-boundary point k = (0, 1, 0). But vdW-DF3-opt2 puts europium's filled 4f states too high, so the real gap may be much wider. Here k is in the reciprocal axes of the conventional cell."], "on_the_method": {"caveats": ["The least direct gap is 0.07 eV, at the zone-boundary point k = (0, 1, 0). But vdW-DF3-opt2 puts europium's filled 4f states too high, so the real gap may be much wider.", "Relaxing this order promised next to no gain, so its structure is the one to which the parallel start relaxed. The order that is lowest in the list has no final run to set against this one, so the pattern of the opposed spins is in doubt."]}}, "run_times": {"this_calculation": ["VASP, vdW-DF3-opt2 single point, 9 runs (14 atoms, spin-polarised): from 90 s (16 k-points, light settings) to 6.0 min (144 k-points) on 16 vCPUs, summing to 31 min.", "VASP, vdW-DF3-opt2 single point, 7 runs (28 atoms, spin-polarised, light settings): from 5.1 min (48 k-points) to 13 min (64 k-points) on 32 vCPUs, summing to 56 min.", "The learned potential PET-OMat, finite-difference Hessian to precondition DFT's relaxation (14 atoms): 14 s on 4 vCPUs (Intel Xeon).", "VASP, vdW-DF3-opt2 relaxation (14 atoms, 63 k-points, spin-polarised, 6 steps): 19 min on 16 vCPUs (AMD EPYC).", "VASP, vdW-DF3-opt2 single point with band energies (14 atoms, 144 k-points, bands at 184 k-points, spin-polarised): 13 min on 16 vCPUs (AMD EPYC).", "Together these used 47 vCPU-hours."]}}